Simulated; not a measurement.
{"formula": "Zr2W4Al3C3", "space_group": "C2/c", "property": "plasma frequency and Fermi velocity", "method": {"name": "r²SCAN", "program": "The DFT code and BoltzTraP2 26.3.1", "known_error": "In our tests on 28 metals, its plasma frequencies missed the measured ones by 13% in the median and were mostly too high, most of all in the magnets Fe and FeSn, at 1.7 and 2.6 times the measured."}, "notes": ["BoltzTraP2 interpolated the bands from 1214 irreducible k-points. The sums over the Fermi surface are at 300 K, without spin–orbit coupling. The plasma frequency is Drude's, unscreened. All electrons are taken to have one mean free path λ, which isn't calculated. Correlations that make electrons heavier are left out."], "structure": {"cell": {"a": 9.299, "b": 5.383, "c": 13.926, "beta": 103.4}, "sites": [["Zr", "8f", 0.0426, 0.0824, 0.8848], ["W", "8f", 0.1091, 0.409, 0.0794], ["W", "8f", 0.2272, 0.4191, 0.4206], ["Al", "4e", 0, 0.4268, 0.25], ["Al", "8f", 0.2437, 0.1578, 0.2502], ["C", "4c", 0.25, 0.25, 0], ["C", "8f", 0.0823, 0.2464, 0.5]], "relaxed_in": "r²SCAN", "starting_structure": "a calculated one from the Open Quantum Materials Database"}, "values": {"plasma_frequency_eV": 2.17, "rms_fermi_velocity_1e5_m_per_s": 2.34, "resistivity_times_mean_free_path_1e-16_ohm_m2": 26.4, "lowest_plasma_frequency_eV": 1.77, "highest_plasma_frequency_eV": 2.54, "resistivity_times_mean_free_path_along_best_axis_1e-16_ohm_m2": 19.5, "resistivity_times_mean_free_path_along_worst_axis_1e-16_ohm_m2": 37.6}, "ground_state": {"method": "r²SCAN", "program": "dft", "energy_above_hull_meV_per_atom": 29, "magnetic_order": "none"}, "notes_on_the_results": {"notes": ["The plasma frequency is 2.54 eV along b, 2.14 at 26° from [101] and 1.77 at 3° from [10−1], with a root mean square of 2.17. On their own k-mesh, these sums have 0.47 states per eV and atom at the Fermi level.", "The resistivity times λ is 19.5 × 10⁻¹⁶ Ω m² along b, 28.0 at 26° from the normal to the bc plane and 37.6 at 4° from [10−1], with a harmonic mean of 26.4."]}, "run_times": {"this_property": ["r²SCAN single point with band energies, 8 runs (24 atoms, 144 k-points): from 25 s (bands at 70 k-points) to 54 s (bands at 607 k-points) on 16 vCPUs, summing to 6.0 min.", "BoltzTraP2, band interpolation and Boltzmann transport, 4 runs (24 atoms, 10 bands): from 4 s (70 irreducible k-points) to 8 s (1,214 irreducible k-points) on 4 vCPUs (AMD EPYC), summing to 21 s.", "Together these used 98 vCPU-minutes."]}}